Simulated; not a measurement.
{"material": "3 layers of MoSi₂N₄, stacked as AbBcBbA CaAbAaC AcCbCcA", "series": ["3 layers of MoSi₂N₄: the stacking changes"], "method": "Plane-wave PAW DFT in VASP, with static nuclei and a dipole correction, for a free-standing stack. It's relaxed in r²SCAN+rVV10 at 550 eV and 15×15 k-points, and again in each of rev-vdW-DF2, optB86b-vdW and LDA, on that method's own lattice. The lattice is the lone layer's. HSE06-D3(BJ) gives single points on the r²SCAN+rVV10 structures, at 450 eV and 6×6 k-points. Levels are generalised Kohn–Sham ones, on the mesh and the lines of symmetry, or for HSE06 on its mesh and at the main method's edges and valleys. Spin–orbit coupling is left out unless it's named, and starts with spin were tried in r²SCAN+rVV10. Each layer's type of structure is assumed, and it may never have been made in that form. The stacking is chosen, and keeps its threefold symmetry. It needn't be the lowest. The FFT grids are set by hand, so that compared runs share them, and VASP warns wherever one is under its accurate size.", "definitions": "A stacking's letters are its planes' sites from the bottom, with capitals for the anions and a space between layers. Two layers are parallel if the sites run the same way from the first plane of each to its second. The binding energy is against the layers alone on the same lattice, per area of one interface, and a spacing is between the facing planes of atoms. The potential's step is the electrostatic potential in the vacuum above less that below, and so is positive where the dipole points up. An electron's vacuum level is that much higher below than above. The polarisation is the dipole per area, which is ε₀ times the step. The moved electrons are those that cross the middle of a gap as the layers are put together.", "known_errors": ["Against measurements, r²SCAN+rVV10's mean absolute error, as a share of their mean, is 16% for the steps of BN's and four dichalcogenides' parallel stacks of 2 to 6 layers (chiefly Wang et al., arXiv:2108.07659, and Cao et al., arXiv:2407.20303; 14 values, mostly too low; 18% in changes between like cases, with 13 of 16 the right way; mark met); 0.3% for hexagonal layers' lattice constants, against their bulk crystals' (11 values, mostly too high; 2.2% in changes between like cases, with 53 of 53 the right way; mark met); 1.6% for the distances between layers' middles, against their bulk crystals' (13 values, mostly too high; 3.4% in changes between like cases, with 67 of 67 the right way; mark met). The marks are our own, and were set beforehand.", "r²SCAN+rVV10's steps are 10% off measured ones in bilayers and 20% in thicker stacks, for BN and dichalcogenides. It puts MoS₂'s above those of WS₂, MoSe₂ and WSe₂, where the one study of all four puts it lowest.", "The LDA has no long-range dispersion. Its binding energies in an early sample of bilayers differ from r²SCAN+rVV10's by 34% (144 cases, mostly below, and 50% at worst).", "Band edges and gaps weren't checked against measurements. These methods' gaps, HSE06's included, are usually under a free layer's quasiparticle gap."], "layers": [{"layer": "MoSi₂N₄", "structure": "of MoSi₂N₄'s type", "r²SCAN+rVV10": {"own_lattice_constant_A": 2.891, "strain_percent": 0.0, "size_of_its_own_step_V": 0.0}}], "each_layer_against_the_one_below": ["parallel", "antiparallel"], "lattice_constant_A": {"r²SCAN+rVV10": 2.891, "rev-vdW-DF2": 2.903, "optB86b-vdW": 2.903, "LDA": 2.878}, "binding_energy_meV_per_A2": {"r²SCAN+rVV10": 28.05, "LDA": 10.51}, "spacings_from_the_bottom_A": {"r²SCAN+rVV10": [2.994, 2.898], "rev-vdW-DF2": [2.995, 2.893], "optB86b-vdW": [2.987, 2.887], "LDA": [3.0, 2.855]}, "potential's_step_mV": {"r²SCAN+rVV10": -130.1, "rev-vdW-DF2": -136.0, "optB86b-vdW": -137.2, "LDA": -135.5, "HSE06-D3(BJ)": -125.8}, "methods_agree_on_its_sign": "yes", "polarisation_pC_per_m": {"r²SCAN+rVV10": -1.152, "rev-vdW-DF2": -1.204, "optB86b-vdW": -1.215, "LDA": -1.2, "HSE06-D3(BJ)": -1.114}, "rise_of_the_mean_potential_at_the_atoms_from_each_layer_to_the_next_mV": {"r²SCAN+rVV10": [-120.8, -5.4], "rev-vdW-DF2": [-127.4, -4.0], "rev-vdW-DF2 with spin–orbit coupling": [-127.4, -4.0], "optB86b-vdW": [-128.8, -3.8], "LDA": [-125.9, -4.4], "HSE06": [-117.0, -5.2]}, "electrons_moved_up_across_each_gap_1e12_per_cm2": {"r²SCAN+rVV10": [2.62, 0.0]}, "gap_eV": {"r²SCAN+rVV10": 1.717, "rev-vdW-DF2": 1.549, "rev-vdW-DF2 with spin–orbit coupling": 1.546, "optB86b-vdW": 1.55, "LDA": 1.543, "HSE06": 2.198}, "valence_and_conduction_edges_against_the_vacuum_above_eV": {"r²SCAN+rVV10": [-5.407, -3.69], "rev-vdW-DF2": [-5.516, -3.967], "rev-vdW-DF2 with spin–orbit coupling": [-5.517, -3.972], "optB86b-vdW": [-5.478, -3.928], "LDA": [-5.492, -3.949], "HSE06": [-5.816, -3.618]}, "their_places": {"r²SCAN+rVV10": ["Γ, with 3%, 59% and 38% on the layers from the bottom", "K, with 100%, 0% and 0% on the layers from the bottom"], "rev-vdW-DF2 with spin–orbit coupling": ["Γ, with 3%, 59% and 38% on the layers from the bottom", "K, with 100%, 0% and 0% on the layers from the bottom"], "HSE06": ["Γ, with 3%, 58% and 39% on the layers from the bottom", "K, with 100%, 0% and 0% on the layers from the bottom"]}, "r²SCAN+rVV10_structure": {"cell_A": [[2.5036, -1.4454, 0.0], [2.5036, 1.4454, 0.0], [0.0, 0.0, 42.0]], "fractional_positions": {"N": "0.0000 0.0000 0.1813; 0.3333 0.3333 0.2344; 0.3333 0.3333 0.2938; 0.0000 0.0000 0.3468; 0.6667 0.6667 0.4181; 0.0000 0.0000 0.4711; 0.0000 0.0000 0.5305; 0.6667 0.6667 0.5834; 0.0000 0.0000 0.6524; 0.6667 0.6667 0.7054; 0.6667 0.6667 0.7648; 0.0000 0.0000 0.8179", "Si": "0.3333 0.3333 0.1931; 0.3333 0.3333 0.3351; 0.0000 0.0000 0.4298; 0.0000 0.0000 0.5718; 0.6667 0.6667 0.6641; 0.6667 0.6667 0.8061", "Mo": "0.6667 0.6667 0.2641; 0.3333 0.3333 0.5008; 0.3333 0.3333 0.7351"}}, "run_times": ["r²SCAN+rVV10 relaxation in VASP, 3 runs (7 atoms): 217 to 227 s each on 16 vCPUs (AMD EPYC).", "r²SCAN+rVV10 relaxation in VASP, 2 runs (21 atoms): 333 to 1,883 s each on 32 vCPUs (AMD EPYC).", "r²SCAN+rVV10 single point and bands in VASP (21 atoms): 555 s on 32 vCPUs (AMD EPYC).", "rev-vdW-DF2 relaxation in VASP, 2 runs (7 atoms): 119 to 238 s each on 8 vCPUs (AMD EPYC).", "rev-vdW-DF2 relaxation in VASP (21 atoms): 1,033 s on 32 vCPUs (Intel Xeon).", "rev-vdW-DF2 single point and bands in VASP (21 atoms): 331 s on 32 vCPUs (Intel Xeon).", "rev-vdW-DF2 single point and bands with spin–orbit coupling in VASP (21 atoms): 1,342 s on 32 vCPUs (AMD EPYC).", "optB86b-vdW relaxation in VASP, 2 runs (7 atoms): 125 to 247 s each on 8 vCPUs (AMD EPYC).", "optB86b-vdW relaxation in VASP (21 atoms): 857 s on 32 vCPUs (Intel Xeon).", "optB86b-vdW single point and bands in VASP (21 atoms): 304 s on 32 vCPUs (Intel Xeon).", "LDA relaxation in VASP, 2 runs (7 atoms): 103 to 139 s each on 8 vCPUs (AMD EPYC).", "LDA relaxation in VASP (21 atoms): 657 s on 32 vCPUs (Intel Xeon).", "LDA single point and bands in VASP (21 atoms): 275 s on 32 vCPUs (AMD EPYC).", "r²SCAN+rVV10 single points with spin in VASP (21 atoms): 1,849 s on 32 vCPUs (AMD EPYC).", "r²SCAN+rVV10 single points of the layers, together and alone, in VASP (21 atoms): 590 s on 32 vCPUs (Intel Xeon).", "HSE06-D3(BJ) single point in VASP (21 atoms): 1,443 s on 32 vCPUs (Intel Xeon)."]}